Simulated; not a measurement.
{"film": "amorphous Ga–Zn oxide (Ga:Zn = 2:1)", "defect": "one H in an oxygen vacancy", "method": "Plane-wave PAW DFT in VASP 6.6.1, with the potentials In_d, Ga_d_GW, Zn, O and H, at 450 eV, in a periodic amorphous cell of about 72 metal atoms, made self-consistent at the one k-point (¼, ¼, ¼). Each run begins with a rough one in PBEsol, which in a charged cell gives a BRMIX warning, as it starts from neutral atoms. Every run is a single point at a structure that r²SCAN relaxed in our DFT code, in a cell that a learned potential had quenched. A defect's structure is a minimum from a search about one site. It needn't be the lowest there, nor its charge the stable one. The cell has one defect for about 100 O, and a uniform background cancels any charge. Its O are matched to the perfect film's by the least movement, which also names any vacant site, and a distance from the defect is from the nearest of that site and its H. r²SCAN and LAK are meta-GGAs, and HSE06 is a screened hybrid. A quadrupole coupling, as NMR sees it, is C_Q = eQV_zz/h, where V_zz is the largest principal value in size of the electric field gradient at the nucleus, with the atoms at rest and no spin. η is that tensor's asymmetry, from 0 to 1, and near 1 the sign of C_Q means little. Q is 2.85783 for ²H, −25.58 for ¹⁷O, 772 for ¹¹⁵In, 107 for ⁷¹Ga and 122 for ⁶⁷Zn, in mb (Pyykkö, Mol. Phys. 116, 1328, 2018), the last good to 8%. The cores are frozen, so their polarisation is left out. The atoms described are any H, any hydroxyl's O, the nearest metal to any H on metal and, where electrons are trapped, the nearby metal or pair of metals whose spheres gain most s electrons in r²SCAN. Beside an H, those must also match the metals that hold the electrons in our DFT code. If that leaves no O or no metal, the most changed one is added, which is that within 4 Å whose 1s level the defect moves most, up or down. In, Ga and Zn count as bonded to O within 2.65, 2.35 and 2.5 Å, and to H within 2.45, 2.2 and 2.25, and H to O within 1.3.", "film's_making": "The film is modelled by 8 cubic, periodic and stoichiometric cells of 168 atoms, with no surface and no hydrogen of their own. A learned potential cooled each from a melt, at 10 K/ps from 1,900 to 700 K, at no pressure. r²SCAN relaxed the cells to zero pressure, though a cube keeps a shear stress of about 1 GPa, and aged them: it put a vacancy (neutral, and +2) or a proton at each O, or a hydride beside each metal atom, relaxed, undid that and relaxed again, and kept any form that was over 0.04 eV lower with no O–O or metal–metal bond. A wider search can still find lower ones. A sputtered or ALD film isn't made so, and its structure may differ.", "known_errors": "Against PySCF's r²SCAN with all electrons in 11 small molecules, the gradients at In, Ga and Zn were on average 10 to 12% too small with the usual potentials, and 2 to 4% with semicore ones, which free the next s and p shells. With either they were about 4% too small at O, and 3% too large at H. In four cells of amorphous InGaZnO₄, semicore potentials raised In's by 10%, Ga's by 9% and Zn's by 4%. No value here is corrected for that. In five defects' cells with the usual potentials, a cutoff of 600 eV or four k-points moved an element's in r²SCAN by under 1% on average. No larger cell was tried, and no second code has repeated a film.", "lab_check": "Against seven measured couplings of Zn, Ga and O in crystalline oxides and hydroxides, r²SCAN's median miss was 20%, which misses our bar of 15%, LAK's 20% and HSE06's 18%. r²SCAN's were 20 to 26% too small at three Ga, 43% at the one Zn, and up to 17% too large at three O. With semicore potentials, which we tried afterwards, its median miss was 18%. We found none at In or H, or in a film.", "series": "Quadrupole couplings: single H atoms in oxygen vacancies in amorphous Ga–Zn oxide (Ga:Zn = 2:1)", "cell": {"name": "cell 8, site 160", "atoms_with_no_defect": "Ga48 Zn24 O96", "side_Å": 12.94, "film's_density_g/cm³": 5.08}, "charge": "+1", "hydrogen_is": "H on metal", "metals_about_the_vacant_site_in_the_perfect_film": "Ga2Zn", "atoms_within_4_Å_of_the_defect_or_described_below,_by_their_numbers_in_this_cell,_xyz_in_Å": "the vacant site: -0.09 -0.03 0.07; H 167: 0.00 0.00 0.00; Ga 33: 0.75 -1.47 -0.31; Zn 60: 0.26 1.61 -0.52; O 165: -1.01 -2.43 -0.16; O 108: 2.45 -0.55 -0.67; O 100: -2.33 -0.23 1.72; Ga 19: -2.54 -1.64 0.53; O 152: -1.40 2.39 -1.14; O 83: 0.91 -1.93 -2.12; O 74: 0.92 2.77 0.95; O 91: 0.40 -1.70 2.70; O 151: 2.41 0.52 2.02; Zn 69: -1.08 -0.51 3.14; O 158: 1.64 2.49 -1.59; O 98: 1.64 -2.90 0.58; O 137: -3.27 -0.71 -0.90; Ga 46: 1.27 1.98 2.62; Ga 7: 3.51 0.33 0.56; Ga 29: 2.46 -0.76 -2.52; O 89: -1.52 0.10 -3.31; O 136: 0.47 0.66 3.71; Ga 23: -2.00 1.76 -2.72; Ga 0: 1.91 -0.74 3.33; O 92: 1.40 0.35 -3.61; Zn 70: -2.66 -1.36 -2.65", "nuclei": [{"nucleus": "²H of atom 167", "is": "an H on metal", "neighbours_(and_how_many_O_each_metal_has)": "Ga at 1.68 Å (4 O), Zn at 1.71 Å (3 O); nearest O at 2.60 and 2.63 Å", "C_Q_MHz": {"r²SCAN": 0.073, "LAK": 0.076, "HSE06": 0.076}, "η": {"r²SCAN": 0.24, "LAK": 0.23, "HSE06": 0.24}}, {"nucleus": "¹⁷O of atom 165", "is": "the most changed O within 4 Å", "neighbours_(and_how_many_O_each_metal_has)": "Ga at 1.86 Å (4 O), Ga at 1.89 Å (4 O), Ga at 2.00 Å (4 O)", "from_the_defect_Å": 2.58, "in_the_perfect_film": "Ga at 1.84 Å (4 O), Ga at 1.86 Å (4 O), Ga at 2.10 Å (5 O)", "moved_from_there_Å": 0.05, "in_the_perfect_film_in_r²SCAN": {"C_Q_MHz": 4.86, "η": 0.89}, "C_Q_MHz": {"r²SCAN": 5.34, "LAK": 5.04, "HSE06": 5.5}, "η": {"r²SCAN": 0.12, "LAK": 0.13, "HSE06": 0.12}}, {"nucleus": "⁷¹Ga of atom 33", "is": "the nearest metal to an H on metal", "neighbours": "O at 1.87, 1.91, 1.98 and 2.00 Å; H at 1.68 Å; nearest metal Ga at 2.88 Å", "from_the_defect_Å": 1.68, "in_the_perfect_film": "O at 1.84, 1.87, 1.87, 1.96 and 2.10 Å; nearest metal Ga at 2.81 Å", "moved_from_there_Å": 0.19, "in_the_perfect_film_in_r²SCAN": {"C_Q_MHz": -18.4, "η": 0.24}, "C_Q_MHz": {"r²SCAN": -8.4, "LAK": -8.6, "HSE06": -8.5}, "η": {"r²SCAN": 0.72, "LAK": 0.68, "HSE06": 0.72}}], "other_atoms_within_4_Å": {"columns": "the atom (and its neighbours), its distance from the defect in Å, C_Q in MHz in the perfect film in r²SCAN, the same here in r²SCAN, LAK and HSE06, and η here in r²SCAN", "rows": ["Zn 60 (3 O and 1 H, was 4 O) 1.71 20.3 13.9 14.0 14.1 0.74", "O 108 (Ga3) 2.60 4.73 4.92 4.55 5.13 0.59", "O 100 (Ga2Zn) 2.79 5.33 5.34 4.99 5.50 0.20", "Ga 19 (4 O) 2.97 16.9 17.3 17.3 17.9 0.42", "O 152 (GaZn2) 2.99 4.85 5.25 4.86 5.40 0.36", "O 83 (Ga3) 3.00 4.40 4.36 4.05 4.59 0.63", "O 74 (Ga3Zn, was Ga2Zn) 3.07 2.73 2.34 2.12 2.50 0.50", "O 91 (Ga2Zn) 3.15 4.72 4.74 4.44 4.92 0.52", "O 151 (Ga3) 3.19 5.22 5.15 4.81 5.35 0.59", "Zn 69 (4 O) 3.26 24.1 24.0 24.4 24.4 0.18", "O 158 (Ga2Zn) 3.38 5.28 5.40 5.00 5.62 0.61", "O 98 (Ga3) 3.38 5.94 5.97 5.64 6.16 0.45", "O 137 (Ga2Zn) 3.40 5.15 5.59 5.17 5.82 0.81", "Ga 46 (5 O) 3.52 16.4 15.7 15.7 16.1 0.71", "Ga 7 (4 O) 3.57 -5.3 -6.8 -6.7 -7.1 0.69", "Ga 29 (5 O) 3.60 11.3 -11.3 -11.4 -11.8 0.99", "O 89 (Ga2Zn) 3.64 5.43 5.54 5.06 5.78 0.66", "O 136 (Ga2Zn2) 3.74 -2.83 -2.61 -2.44 -2.73 0.75", "Ga 23 (4 O) 3.81 -18.3 -17.2 -17.1 -18.1 0.24", "Ga 0 (5 O) 3.88 -9.7 -8.3 -8.4 -8.7 0.64", "O 92 (Ga3) 3.89 5.12 5.10 4.68 5.35 0.64", "Zn 70 (4 O) 3.98 19.0 15.6 15.8 15.8 0.40"]}, "run_times": ["r²SCAN ground state, with core levels and field gradients, in VASP, 2 runs (168 atoms): 539 to 736 s each on 16 vCPUs (AMD EPYC).", "LAK ground state, with core levels and field gradients, in VASP (168 atoms): 580 s on 16 vCPUs (AMD EPYC).", "HSE06 ground state, with core levels and field gradients, in VASP (168 atoms): 3,130 s on 16 vCPUs (AMD EPYC)."]}